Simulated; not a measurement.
{"material": "amorphous TiO₂", "defect": "interstitial Zn", "method": "These results are calculated by density functional theory, in the hybrid HSE06 unless a key names another functional. The film is modelled by 6 periodic cells, with no surface, which were chosen from 8 for a low energy and a wide gap. First the learned potential PET-MAD-S 1.6 quenched them from the melt at about 50 K/ps, with springs to keep hot anions from pairing. r²SCAN then aged each by keeping whichever of over 100 local disturbances lowered it, and r²SCAN+rVV10 relaxed it to zero stress. Plain r²SCAN then relaxed its atoms once more. Each site is a random hollow of a cell. The film only relaxes about the defect, and isn't melted or annealed with it, so an impurity that was there during growth may be bonded otherwise. The search can move the defect by a bond or more, and to another place at each charge. Our plane-wave PAW DFT code relaxed each charge at fixed volume and spin, first in r²SCAN (500 eV) from distorted starts and from the neighbouring charges' structures, and then in HSE06 (450 eV) from the best of those, at Γ. Spin–orbit coupling and zero-point motion are left out. Charged cells have Kumagai and Oba's correction, and vertical levels that of Gake et al., both in our own code, with the film's dielectric constants from perturbation theory in r²SCAN, at Γ in one to three of its cells.", "known_error": "In our tests, mostly on vacancies, H and main-group guests in oxides and nitrides, a site's thermodynamic level in HSE06 moved by 0.05 eV in VASP at the same structures (root mean square), by 0.2 in a cell four times as large, and by 0.2 with 60% more starts, which moved a mean of six sites by 0.1. Most hardly moved, and a few by 1 eV or more. Those starts moved HSE06's vertical levels by 0.4 eV, and formation energies in both HSE06 and r²SCAN by 0.2, apart from two sites in Si₃N₄. Where we compared them, HSE06's gaps of such cells lay from about 1.5 eV under measured ones (SiO₂ and AlN) to about 1 over (Nb₂O₅), so whether a level near an edge is in a real film's gap isn't settled.", "check_against_measurements": "In HSE06, eleven vertical levels in amorphous oxides were 0.9 eV from measured absorption, photoemission and detrapping energies (root mean square), which misses our bar of 0.6, though an absorption also has the attraction that these leave out. The error in a change was 1.2 eV, against 2.1 for predicting none. HSE06's thermodynamic levels in two silicate glasses failed against redox potentials in melts: under 80% of pairs were in order, and changes were worse than predicting none. A melt compensates each charge and these cells don't, and the errors follow the defect's charge, by about 1 eV for each unit.", "definitions": "A level is the Fermi level at which two relaxed charges are equal in energy, whatever barrier lies between them. A vertical level keeps the atoms of its first charge, and has no attraction between electron and hole. Each method's edges are its own highest filled and lowest empty levels of the same cell with nothing added. They can be tail states, and they and the film's own traps can lie on the miscoordinated atoms that a fast quench leaves. U is the level at which a charge gains an electron less that at which it loses one. It is given only at sites where every carrier is on or beside the defect, and the spin on the Zn changes in both steps with no bond between anions made or broken, so its mean needn't be the difference of the mean levels. A carrier counts as spread if under about half of it lies in a sphere of 15 atoms' volume. So small a cell can't hold a shallow, hydrogen-like state. A state with no unpaired electron is spin-restricted. Each method has its own state of each charge, which is the lowest that it found, except that one with a spread carrier has to be 0.7 eV lower to count, and one with a carrier trapped elsewhere 0.5 eV. Charges that weren't tried can be lower, as the film itself can trap further carriers. A bond is any contact within 0.45 Å of the covalent radii's sum that no third atom bridges at over 80°. Formation energies have the Fermi level at the method's own valence edge, and exchange atoms with hcp Zn. They leave out what the glass itself gained, where undoing the defect shows a gain. If the Zn held all the change, its formal valence would be the charge.", "charges_tried": ["+2", "+1", "0"], "sites": 6, "levels": [{"charges": "+2/+1", "above_valence_edge_in_hse06_ev": {"mean": 3.39, "standard_deviation": 0.13, "sites": 6}, "below_conduction_edge_in_hse06_ev": {"mean": 0.85, "standard_deviation": 0.11, "sites": 6}, "above_valence_edge_by_site_in_hse06_ev": [3.35, 3.5, 3.42, 3.36, 3.55, 3.19], "above_valence_edge_in_r2scan_ev": {"mean": 2.73, "standard_deviation": 0.08, "sites": 6}, "notes_on_hse06": ["At all 6 sites a carrier lies mainly on the film's atoms beyond the defect's first neighbours at charge +1, in a trap that the film has anyway or that the defect made."]}, {"charges": "+1/0", "above_valence_edge_in_hse06_ev": {"mean": 3.63, "standard_deviation": 0.05, "sites": 6}, "below_conduction_edge_in_hse06_ev": {"mean": 0.61, "standard_deviation": 0.06, "sites": 6}, "above_valence_edge_by_site_in_hse06_ev": [3.58, 3.65, 3.67, 3.58, 3.69, 3.6], "above_valence_edge_in_r2scan_ev": {"mean": 2.96, "standard_deviation": 0.1, "sites": 6}, "notes_on_hse06": ["At all 6 sites a carrier lies mainly on the film's atoms beyond the defect's first neighbours at charge +1 and 0, in a trap that the film has anyway or that the defect made."]}], "states_in_hse06": [{"charge": "+2", "sites_where_it_is_the_lowest_of_the_charges_tried_somewhere_in_the_gap": 6, "sites_by_unpaired_electrons": {"0": 6}, "bonds_of_the_added_Zn": {"O": {"mean_number": 4.3, "mean_length_angstrom": 2.04}}, "formation_energy_in_r2scan_ev": {"mean": -4.86, "standard_deviation": 0.72, "sites": 6}}, {"charge": "+1", "sites_by_where_its_carriers_lie": {"some trapped elsewhere in the film": 6}, "sites_where_it_is_the_lowest_of_the_charges_tried_somewhere_in_the_gap": 6, "sites_by_unpaired_electrons": {"1": 6}, "sites_by_element_with_most_spin": {"Ti": 6}, "spin_on_the_added_Zn_where_the_state_has_unpaired_electrons": {"mean": 0.0, "standard_deviation": 0.0, "sites": 6}, "bonds_of_the_added_Zn": {"O": {"mean_number": 4.3, "mean_length_angstrom": 2.03}}, "formation_energy_in_r2scan_ev": {"mean": -2.14, "standard_deviation": 0.67, "sites": 6}}, {"charge": "0", "sites_by_where_its_carriers_lie": {"some trapped elsewhere in the film": 6}, "sites_where_it_is_the_lowest_of_the_charges_tried_somewhere_in_the_gap": 6, "sites_by_unpaired_electrons": {"2": 6}, "sites_by_element_with_most_spin": {"Ti": 6}, "spin_on_the_added_Zn_where_the_state_has_unpaired_electrons": {"mean": 0.0, "standard_deviation": 0.0, "sites": 6}, "bonds_of_the_added_Zn": {"O": {"mean_number": 4.3, "mean_length_angstrom": 2.03}}, "formation_energy_in_r2scan_ev": {"mean": 0.82, "standard_deviation": 0.7, "sites": 6}}], "film": {"cells": 6, "atoms_in_a_cell": {"O": 72, "Ti": 36}, "atoms_of_all_its_cells_by_number_of_bonds_in_r2scan": {"O": {"2": 92, "3": 292, "4": 48}, "Ti": {"4": 3, "5": 57, "6": 137, "7": 19}}, "density_in_r2scan_rvv10_g_per_cm3": 3.85, "static_dielectric_constant_in_r2scan": 33.0, "electronic_dielectric_constant_in_r2scan": 5.6, "gap_in_hse06_ev": 4.24, "gap_in_r2scan_ev": 2.98, "cells_found_to_trap_one_hole_stably_with_nothing_added_in_hse06": "6 of 6", "level_of_that_hole_above_valence_edge_in_hse06_ev": {"mean": 1.12, "standard_deviation": 0.08, "sites": 6}, "cells_found_to_trap_one_electron_stably_with_nothing_added_in_hse06": "6 of 6", "level_of_that_electron_above_valence_edge_in_hse06_ev": {"mean": 3.54, "standard_deviation": 0.08, "sites": 6}}, "run_times": ["a batch of r²SCAN relaxations in our DFT code, 70 runs (108 to 109 atoms): 12 to 742 s each on 16 vCPUs (AMD EPYC).", "a batch of HSE06 relaxations in our DFT code, 32 runs (108 to 109 atoms): 41 to 822 s each on 16 vCPUs (AMD EPYC)."]}